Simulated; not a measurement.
{"formula": "La2SiO4(CN2)", "space_group": "P2_1/c", "property": "orbital make-up of the electronic states", "method": {"name": "r²SCAN, with Löwdin's projections of the states", "program": "our DFT code", "known_error": "In our tests on 61 crystals, our DFT code and VASP agreed within 0.05 eV on a centre and 1 point on a share nine times in ten, but another choice of orbitals often changes a share by 10 to 60% of itself, and typically moves a centre by 0.1 eV, or by 0.3 for an early metal's d and 0.7 for a metal's p."}, "notes": ["Our DFT code projects the states on free atoms' orbitals, made orthogonal by Löwdin's method, and our own script averages over energy, so counts and shares are approximate.", "A shell's centre is the mean energy of the middle 80% of its filled states, over all its element's atoms, and its marks are the means around their 10% and 90% points. Its count includes its share of the bonds, so a formally empty shell has one too.", "What a shell has below the lowest energy that is counted, as in the 2s bands of N, O and F, is left out, so its count can be short.", "Energies are from the valence-band top, and states are counted down to −12 eV. A shell may have gaps between its marks, so its centre is a mean and needn't be a level. Weight in a distant band can pull a mark far out, and the centre too.", "The shares of the highest filled and the lowest empty state are means over any states that are degenerate with them. Those within 0.3 eV can differ, since a flatter band nearby can outweigh that state.", "The rest of the states lies in shells that aren't named, such as most elements' outer s, or in no orbital, as between the atoms. Most metals' empty p shells aren't projected on, so their neighbours' counts and shares take in part of that weight.", "The d shell of La is wide enough to take in part of the neighbours' states, so its weight in the filled states can be too high.", "The f shell of La is empty in the free atom, so its count is mixed in from other states, and its weight in the filled states depends much on the projection.", "r²SCAN puts the empty f levels of La too low, so their share of the lowest empty states can be too high.", "The remaining notes are on the crystal's structure and ground state.", "The gap in r²SCAN is typically 20 to 30% too narrow, by our tests."], "structure": {"cell": {"a": 6.521, "b": 12.83, "c": 6.663, "beta": 105.29}, "sites": [["La", "4e", 0.0296, 0.1455, 0.3288], ["La", "4e", 0.4128, 0.5987, 0.7188], ["Si", "4e", 0.0919, 0.0994, 0.811], ["C", "4e", 0.4736, 0.6524, 0.2337], ["O", "4e", 0.0246, 0.6656, 0.5425], ["O", "4e", 0.1062, 0.5517, 0.8704], ["O", "4e", 0.222, 0.18, 0.7022], ["O", "4e", 0.2536, 0.007, 0.9122], ["N", "4e", 0.3708, 0.7048, 0.3266], ["N", "4e", 0.4261, 0.0982, 0.3593]], "relaxed_in": "r²SCAN", "starting_structure": "a calculated one from the Materials Project"}, "values": {"filled_shells": {"La 5d": {"electrons_per_atom": 1.1, "centre_eV": -3.42, "lower_mark_eV": -5.5, "upper_mark_eV": -1.0}, "La 4f": {"electrons_per_atom": 0.2, "centre_eV": -2.35, "lower_mark_eV": -4.8, "upper_mark_eV": -0.5}, "Si 3p": {"electrons_per_atom": 0.8, "centre_eV": -4.52, "lower_mark_eV": -5.1, "upper_mark_eV": -3.4}, "C 2p": {"electrons_per_atom": 1.9, "centre_eV": -4.41, "lower_mark_eV": -5.1, "upper_mark_eV": -3.4}, "O 2p": {"electrons_per_atom": 4.9, "centre_eV": -2.95, "lower_mark_eV": -5.3, "upper_mark_eV": -1.5}, "N 2p": {"electrons_per_atom": 3.8, "centre_eV": -2.66, "lower_mark_eV": -5.3, "upper_mark_eV": -0.3}}, "shares_within_0.3_eV_of_the_valence_band_top_percent": {"N 2p": 85, "O 2p": 5, "La 5d": 4, "La 4f": 2, "the rest": 4}, "shares_within_0.3_eV_of_the_conduction_band_bottom_percent": {"La 4f": 87, "La 5d": 8, "C 2p": 2, "N 2p": 1, "O 2p": 1, "the rest": 1}, "shares_of_the_highest_filled_state_percent": {"N 2p": 87, "La 5d": 4, "La 4f": 3, "O 2p": 3, "the rest": 4}, "shares_of_the_lowest_empty_state_percent": {"La 4f": 78, "La 5d": 13, "C 2p": 3, "N 2p": 2, "O 2p": 1, "Si 3p": 1, "the rest": 2}}, "ground_state": {"method": "r²SCAN", "program": "our DFT code", "energy_above_hull_meV_per_atom": 0, "magnetic_order": "none"}, "run_times": {"this_property": ["Our DFT code, r²SCAN single point with density of states (40 atoms, 48 k-points, 405-point k-mesh for the density of states): 96 s on 16 vCPUs (AMD EPYC)."]}}